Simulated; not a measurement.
{"formula": "C16H13NO", "space_group": "P-1", "property": "Bader charges", "method": {"name": "r²SCAN+rVV10, with Bader's analysis of the density", "program": "our DFT code", "known_error": "In our tests on over 100 crystals, our DFT code's and VASP's mean charges of an element differed by 0.01 e in the median, and by about 0.3 e at most, in perchlorates, where our DFT code's match a calculation with all the electrons."}, "notes": ["Sites are numbered by element in the order of the structure's list, and are given only where an element's atoms differ by 0.05 e or more.", "A Bader charge is not an oxidation state: in a salt it's usually smaller, and in an alloy it also counts how the atoms share the space.", "Our own script averages the atoms' charges, and gives any maximum of the density on a bond between two like atoms of a non-metal or metalloid to those atoms."], "caution": "The crystal's structure or ground state is in some doubt; see the notes after the results.", "structure": {"cell": {"a": 7.853, "b": 9.198, "c": 9.512, "alpha": 60.85, "beta": 79.52, "gamma": 69.4}, "sites": [["C", "2i", -0.0028, 0.2652, 0.4426], ["C", "2i", 0.0389, 0.7873, 0.6611], ["C", "2i", 0.0452, 0.2525, 0.1894], ["C", "2i", 0.0969, 0.7754, 0.3973], ["C", "2i", 0.1208, 0.3603, 0.3908], ["C", "2i", 0.1724, 0.3444, 0.1384], ["C", "2i", 0.206, 0.4002, 0.2416], ["C", "2i", 0.2416, 0.0207, 0.9923], ["C", "2i", 0.2649, 0.3912, 0.9845], ["C", "2i", 0.2672, 0.8842, 0.9567], ["C", "2i", 0.2967, 0.1653, 0.8817], ["C", "2i", 0.305, 0.3219, 0.8806], ["C", "2i", 0.3504, 0.8882, 0.813], ["C", "2i", 0.3805, 0.1658, 0.7369], ["C", "2i", 0.3973, 0.412, 0.7259], ["C", "2i", 0.4096, 0.03, 0.7014], ["H", "2i", 0.0002, 0.1699, 0.6983], ["H", "2i", 0.0067, 0.2183, 0.1085], ["H", "2i", 0.1373, 0.858, 0.6244], ["H", "2i", 0.1699, 0.868, 0.3686], ["H", "2i", 0.1507, 0.4023, 0.4696], ["H", "2i", 0.1962, 0.6574, 0.3961], ["H", "2i", 0.1815, 0.0108, 0.1067], ["H", "2i", 0.2234, 0.7726, 0.0441], ["H", "2i", 0.3045, 0.4707, 0.206], ["H", "2i", 0.3167, 0.5011, 0.9441], ["H", "2i", 0.373, 0.7795, 0.7881], ["H", "2i", 0.479, 0.0338, 0.5909], ["H", "2i", 0.4889, 0.3533, 0.5311], ["O", "2i", 0.436, 0.5487, 0.6756], ["N", "2i", 0.4331, 0.3156, 0.6454]], "relaxed_in": "r²SCAN+rVV10", "starting_structure": "a measured one from the Crystallography Open Database"}, "values": {"mean_charges_e": {"C": 0.09, "H": 0.09, "O": -1.26, "N": -1.37}, "charges_of_unlike_sites_e": {"C1": -0.01, "C2": -0.02, "C3": -0.05, "C4": -0.02, "C5": -0.04, "C6": 0.01, "C7": -0.05, "C8": -0.02, "C9": -0.01, "C10": -0.04, "C11": -0.01, "C12": -0.02, "C13": -0.04, "C14": 0.37, "C15": 1.46, "C16": 0.0, "H1": 0.04, "H2": 0.05, "H3": 0.05, "H4": 0.02, "H5": 0.05, "H6": 0.03, "H7": 0.06, "H8": 0.04, "H9": 0.07, "H10": 0.07, "H11": 0.07, "H12": 0.05, "H13": 0.53}, "mean_basin_volumes_Å3": {"C": 10.4, "H": 6.2, "O": 17.2, "N": 14.0}}, "ground_state": {"method": "r²SCAN+rVV10", "program": "our DFT code", "energy_above_hull_meV_per_atom": 160, "magnetic_order": "none"}, "notes_on_the_results": {"notes": ["The remaining notes are on the crystal's structure and ground state.", "Its volume ends 6% smaller than in the measured structure from which it began. The calculation leaves out thermal and zero-point expansion.", "In our tests on crystals of molecules, so narrow a gap in r²SCAN+rVV10 was typically 25 to 40% narrower than HSE06's, which may itself be too narrow."]}, "run_times": {"this_property": ["Our DFT code, r²SCAN+rVV10 single point with Bader charges (62 atoms, 80 k-points): 51 s on 16 vCPUs (AMD EPYC)."]}}